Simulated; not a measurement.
{"formula": "Cu2CdSiSe4", "space_group": "Pmn2_1", "property": "quasiparticle band gap", "method": {"name": "G₀W₀ from r²SCAN with the DFT code's correction for the incomplete basis, without phonons or spin–orbit coupling, but for the values that name the coupling", "program": "The DFT code, with the basis correction from", "known_error": "In our tests on 40 compounds of Cu, G₀W₀ from r²SCAN with the basis correction and the self-energy's diagonal alone missed 26 measured band gaps by 0.3 eV on average (by 14% in the median) and by 0.8 at worst, and was too wide in 6 and too narrow in 20. It lay from 0.19 eV below to 0.78 eV above the 14 measured optical gaps, which excitons can lower, and differed from them by 7% in the median. Spin–orbit coupling was included in those tests."}, "notes": ["For the gap with spin–orbit coupling, each band edge is moved as the coupling moves it in r²SCAN."], "structure": {"cell": {"a": 8.016, "b": 6.809, "c": 6.569}, "sites": [["Cu", "4b", 0.2521, 0.1755, 0], ["Cd", "2a", 0, 0.6514, 0.0052], ["Si", "2a", 0, 0.3218, 0.5073], ["Se", "2a", 0, 0.2924, 0.1576], ["Se", "2a", 0, 0.6474, 0.6003], ["Se", "4b", 0.2277, 0.1572, 0.635]], "relaxed_in": "r²SCAN", "starting_structure": "a calculated one from the Materials Project"}, "values": {"band_gap_eV": 1.61, "gap_type": "direct", "valence_top_at": "Γ", "conduction_bottom_at": "Γ", "least_direct_gap_eV": 1.61, "numerical_error_eV": 0.25, "quasiparticle_weight_at_valence_top": 0.71, "quasiparticle_weight_at_conduction_bottom": 0.78, "gap_between_the_same_states_in_r²SCAN_eV": 0.8, "gap_between_the_same_states_with_bare_exchange_eV": 9.4, "band_gap_with_spin_orbit_eV": 1.59, "least_direct_gap_with_spin_orbit_eV": 1.59}, "ground_state": {"method": "r²SCAN", "program": "dft", "energy_above_hull_meV_per_atom": 0, "band_gap_eV": 0.8, "magnetic_order": "none"}, "notes_on_the_results": {"notes": ["On 32 k-points, with the screening and the empty bands cut off at 100 eV, G₀W₀'s gap is an unconverged 1.16 eV between the final edge states. Extrapolating the mesh, from 16 and 32 points, changes that by +0.06 eV. The DFT code's own correction for the incomplete basis, taken from two further runs on that finer mesh, one without it and one with it and with the program's own choice of bands and screening cutoff, changes it by +0.40 eV. The numerical error is about ±0.25 eV, mostly from the basis. The basis's share of that error isn't measured for this crystal, but is taken as 40% of the correction, and at least 0.25 eV.", "The compact d levels of Cu converge very slowly with the basis in GW, so where they form a band edge, the gap rests on the DFT code's correction for that basis, and may be off by a few tenths of an eV.", "Spin–orbit coupling changes r²SCAN's gap by under 0.02 eV.", "As is usual, this G₀W₀ takes only the self-energy's diagonal, and linearises the quasiparticle equation. The weights Z are from the runs without the basis correction.", "The DFT code gives the quasiparticle levels and their correction for the basis, and our own scripts extrapolate them in k-points and interpolate them onto a denser mesh of k-points."]}, "run_times": {"this_property": ["G₀W₀@r²SCAN quasiparticle energies with their ground state (16 atoms, 16 k-points, 940 bands, 100 eV screening cutoff): 90 s on 16 vCPUs (AMD EPYC).", "G₀W₀@r²SCAN quasiparticle energies with their ground state (16 atoms, 32 k-points, 940 bands, 100 eV screening cutoff): 1.8 min on 60 vCPUs (Intel Xeon).", "r²SCAN single point with band energies (16 atoms, 72 k-points, bands at 7 k-points): 34 s on 4 vCPUs (AMD EPYC).", "G₀W₀@r²SCAN quasiparticle energies without the basis correction, with their ground state (16 atoms, 32 k-points, 940 bands, 100 eV screening cutoff): 6.3 min on 4 vCPUs (Intel Xeon).", "G₀W₀@r²SCAN quasiparticle energies with the basis correction, with their ground state (16 atoms, 32 k-points, 604 bands, 100 eV screening cutoff): 5.2 min on 4 vCPUs (Intel Xeon).", "r²SCAN+SOC single point with band energies (16 atoms, 48 k-points, with a search for the band edges over many further k-points): 45 s on 16 vCPUs (AMD EPYC).", "Together these used 3.2 vCPU-hours."]}}